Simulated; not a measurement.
{"formula": "ScAgGa6", "space_group": "Cmmm", "property": "optical response and colour of a metal", "method": {"name": "r²SCAN", "program": "dft", "known_error": "In our tests on 21 metals, its reflectance near 633 nm missed the measured one by 4 percentage points in the median, but by 19 to 28 in copper, TiN and AuAl₂, and in an earlier test by 38 in VN."}, "notes": ["The spectrum is that of independent particles, without local fields or spin–orbit coupling. The free electrons' damping isn't calculated, but taken as 0.1 eV. The transitions between bands are smeared by 0.1 eV, and their lifetimes, which would smooth peaks and dips, are left out.", "A reflectance is a flat surface's at normal incidence, and the colour is that of its mirror reflection in daylight. They and ε are means over polarisations. The film is free-standing and has that mean ε, and the sunlight is AM1.5G. The sphere is far smaller than the wavelength, and a value for a range is a mean over photon energy.", "The lowest plasmon is taken as the first energy at which ε₁ rises through zero with an ε₂ under 2, or under 5 if that zero is sharp. The strongest peak of energy loss can lie far higher. Over 8 eV ε₁ often grazes zero, so the plasmon can be many eV wide, and another zero could have counted. Its energy hasn't been tested against measurement."], "structure": {"cell": {"a": 6.495, "b": 9.793, "c": 4.477}, "sites": [["Sc", "2a", 0, 0, 0], ["Ag", "2b", 0.5, 0, 0], ["Ga", "4e", 0.25, 0.25, 0], ["Ga", "4h", 0.2943, 0, 0.5], ["Ga", "4j", 0, 0.201, 0.5]], "relaxed_in": "r²SCAN", "starting_structure": "a calculated one from the Alexandria database"}, "values": {"unscreened_plasma_energy_of_free_electrons_eV": 6.31, "least_unscreened_plasma_energy_over_polarisations_eV": 5.57, "polarisation_of_plasmon_and_onset": "along b", "lowest_plasmon_eV": 13.55, "interband_onset_eV": null, "reflectance_percent": {"450 nm": 73, "550 nm": 76, "633 nm": 77, "650 nm": 77}, "permittivity_at_633_nm": {"ε1": -25, "ε2": 34}, "interband_ε2": {"0.5 eV": 106, "0.75 eV": 92, "1 eV": 74, "1.25 eV": 59, "1.5 eV": 50, "2 eV": 32, "3 eV": 15, "5 eV": 4.8}, "plasmonic_quality_−ε1/ε2_at_633_nm": 0.74, "colour_CIELAB": {"L*": 90, "a*": 0, "b*": 2, "C*": 2}, "sunlight_absorbed_by_an_opaque_piece_percent": 23, "daylight_through_a_10_nm_film_percent": 12, "width_of_hyperbolic_range_eV": 0.0, "absorption_of_a_small_sphere_in_water_um2_per_um3": {"400 to 700 nm": 8.6, "700 to 1350 nm": 2.1}, "mean_interband_ε2_from_800_to_2500_nm": 74}, "ground_state": {"method": "r²SCAN", "program": "dft", "energy_above_hull_meV_per_atom": 127, "magnetic_order": "none"}, "notes_on_the_results": {"notes": ["The free electrons' plasma energy is 6.31 eV (5.6 along a, 6.7 along b and 6.6 along c). The plasmon is given for light polarised along b, where the crystal conducts best. With the transitions between bands, the lowest plasmon lies at 13.55 eV, where that polarisation's ε₁ rises through zero and ε₂, with the free electrons' part, is 0.34.", "For light polarised along b, the ε₂ of the transitions between bands is already over 1 at 0.3 eV, the lowest energy that is looked at, so no onset is given. A clear window, in which it stays under 1 just above the plasmon, is looked for only where the plasmon lies under 5 eV.", "At 633 nm, depending on the polarisation, it reflects 74% along a, 80% along b and 77% along c, a contrast of 6 points.", "The absorption of a small sphere of it in water has no strong, clear peak between 0.5 and 5 eV, but rises to 64 μm² per μm³ by 5 eV. The sphere's plasmon needs ε₁ near −3.5 and a small ε₂."]}, "run_times": {"this_property": ["r²SCAN single point with independent-particle optics (8 atoms, 420 k-points, 210-point k-mesh for the optics, 104 bands, k·p interpolation between the k-points): 56 s on 4 vCPUs (AMD EPYC)."]}}